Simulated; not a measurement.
{"formula": "CaMg2SbAs", "space_group": "P3m1", "property": "Pockels effect", "method": {"name": "r²SCAN perturbation theory for χ⁽²⁾, the Raman tensors and the Born charges, and r²SCAN+rVV10 finite displacements for the vibrations at Γ, in a clamped cell at 0 K and at low optical frequency", "program": "The DFT code, with our own scripts for combining those by Veithen, Gonze and Ghosez's formula", "known_error": "In our tests on three crystals whose gaps in r²SCAN are under 1.5 eV, CdSe's r was 0.9 times the measured one, GaAs's 1.4 times, and CuCl's had the wrong sign."}, "notes": ["r is in Voigt's notation, with x along a and z along c. Symmetry gives the entries that aren't listed, and all change sign in the inverted crystal.", "Each largest value is over all polarisations of the light and directions of the field. The field's sense, which isn't given, is the one that makes r positive, and its parts' signs follow that.", "A field E changes the refractive index n by −n³rE/2.", "The values leave out spin–orbit coupling.", "The remaining notes are on the crystal's structure and ground state.", "The gap in r²SCAN+rVV10 is typically 20 to 30% too narrow, by our tests.", "With spin–orbit coupling a gap in r²SCAN+rVV10 is usually too narrow, so it needn't be nearer the real one than the gap without."], "structure": {"cell": {"a": 4.494, "c": 7.31}, "sites": [["Ca", "1a", 0, 0, 0], ["Mg", "1b", "1/3", "2/3", 0.3447], ["Mg", "1c", "2/3", "1/3", 0.6075], ["Sb", "1b", "1/3", "2/3", 0.7442], ["As", "1c", "2/3", "1/3", 0.2387]], "relaxed_in": "r²SCAN+rVV10", "starting_structure": "a calculated one from the Open Quantum Materials Database"}, "values": {"largest_r_pm_per_V": 1.28, "largest_n3r_pm_per_V": 32.6, "largest_n3r_over_the_permittivity_along_the_field_pm_per_V": 2.07, "of_the_largest_r": {"light_polarised": "along c", "field": "along c", "electrons_part_pm_per_V": 0.64, "ions_part_pm_per_V": 0.63, "clamped_permittivity_along_the_field": 15.8, "vibrations_that_give_most": [{"frequency_cm-1": 147, "part_pm_per_V": 0.37, "kinetic_energy": "50% on Sb and 46% on As"}, {"frequency_cm-1": 271, "part_pm_per_V": 0.21, "kinetic_energy": "76% on Mg and 18% on Ca"}]}, "r_pm_per_V": {"r33": 1.28, "r22": -0.61, "r51": 0.49, "r13": 0.4}, "electrons_parts_pm_per_V": {"r33": 0.64, "r22": -0.49, "r51": 0.33, "r13": 0.34}, "ions_parts_pm_per_V": {"r33": 0.63, "r22": -0.12, "r51": 0.16, "r13": 0.06}, "refractive_indices_for_light_polarised": {"across c": 2.877, "along c": 2.945}}, "ground_state": {"method": "r²SCAN+rVV10", "program": "dft", "energy_above_hull_meV_per_atom": 24, "magnetic_order": "none"}, "notes_on_the_results": {"notes": ["The electrons' response keeps r²SCAN's own gap, which is about 1.5 eV on its k-mesh, though a mesh can miss the band edges. The cell is clamped, as above its acoustic resonances, so the part that a piezoelectric strain adds is left out.", "The product n³r is largest for about the same light and field as r.", "The ratio of n³r to the clamped permittivity along the field is largest for about the same light and field as r."]}, "run_times": {"this_property": ["r²SCAN DFPT Raman tensors and χ⁽²⁾ with their ground state (5 atoms, 100 k-points, 486-point k-mesh for the density and further k-points of its own for the field's response): 2.7 min on 16 vCPUs (AMD EPYC).", "r²SCAN+rVV10 finite-difference Γ-point phonons with their ground state (5 atoms, 144 k-points): 20 s on 16 vCPUs (AMD EPYC).", "r²SCAN DFPT permittivity and Born charges with their ground state (5 atoms, 144 k-points, 405-point k-mesh for the density and further k-points of its own for the field's response): 63 s on 4 vCPUs (AMD EPYC).", "Together these used 53 vCPU-minutes."]}}